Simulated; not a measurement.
{"pair": "Na–Mg", "atomic_numbers": [11, 12], "series": ["Short-range repulsion between Na and another atom", "Short-range repulsion between Mg and another atom"], "about": "The energy of two neutral atoms as they're pushed together, over that of the separate atoms in the same method. It sets how an ion scatters and slows in plasma etching, sputtering and implantation. Each value is that of the lowest electronic state found with the nuclei at rest. A real collision can be too fast to stay in that state, and can eject electrons, and in a solid the neighbours change the last few eV.", "method": "All-electron calculations in PySCF, spin-unrestricted, with scalar relativity (spin-free X2C), Gaussian nuclei, density fitting and no spin–orbit coupling. The basis is Dyall's uncontracted all-electron triple-zeta one, to which we added even-tempered diffuse functions, and d and f functions in its gaps. It has no counterpoise correction. Of the functionals, r²SCAN is the main one, and only ωB97M-V has a term for dispersion.", "search": "At each distance r²SCAN searched the spins and the numbers of filled σ, π, δ and φ orbitals, in the like double-zeta basis, with real orbitals and the symmetry C2v. It moved one electron at a time, tried the neighbouring distances' configurations and orbitals, and tried opposite spins on the two atoms. The other methods ranked up to twelve of its configurations within 2 eV of its lowest, in that basis. Its own lowest few and each of theirs were then run in the triple-zeta basis, where each method gives its lowest. They all start from r²SCAN's orbitals, so they can miss a state that it puts higher or lacks, as where Hartree–Fock would part the two spins further, or slide into another of the same symmetry. No solution's stability was tested, so one may be a saddle point, and too high. For each free atom, up to eight within 2 eV were run in every method. A d-block atom was also run from every high-spin filling of its s and d orbitals, and of their hybrids. Under about 100 eV, Hartree–Fock then made a like search of its own for the pair, and gives the lower of its two results. MP2 and CCSD(T) weren't run on that search's states.", "correlated_methods": "CCSD(T) is unrestricted MP2 in the triple-zeta basis, plus the difference between CCSD(T) and MP2 in the double-zeta one, without its highest empty orbitals. For the pair it's the lowest over the configurations that are lowest in r²SCAN, ωB97M-V or MP2. A run with an amplitude over 0.6 has broken down, and isn't counted, for the pair or for an atom. CCSD(T) also needs the same Hartree–Fock determinant in both bases. So under 100 eV it isn't given where a jump in the difference between their MP2 correlation energies suggests otherwise, as at about 0.2% of points. MP2 and CCSD(T) correlate all 23 electrons.", "formulas": "ZBL, Kr–C and Molière aren't calculations of this pair. They're the general screened Coulomb formulas that simulators of sputtering and implantation use, with the last two on Firsov's screening length, as in SDTrimSP's manual (Mutzke et al., report IPP 2019-02).", "numerical_checks": "A sample of 89 pairs was searched again, about twice as widely. Atoms with open d shells are the hardest to search, and there is one such atom in 39 of those pairs, and two in 14. Of the sample's 1845 distances, the second search was over 0.05 eV lower at 5 (at worst by 0.08 eV, for Mg–La at 2.2 Å, or 4% of its energy of 2.11 eV), and the first at 4 (at worst by 0.12 eV, for Br–Zr at 2 Å, or 7.1% of its energy of -1.67 eV). At 24 test geometries of 12 pairs, a much finer grid, exact integrals on the same density, and dropping fewer nearly dependent functions each moved r²SCAN's repulsion by at most 0.004 eV, and at most 0.7%.", "lab_check": "This sort of pair hasn't been checked against measurements, which we have only for pairs of noble gases. Pairs of noble gases missed our check against 26 curves of 14 pairs, which were fitted to the scattering of fast beams between 1954 and 1974, and mostly come from one review (Leonas, Sov. Phys. Usp. 15, 266 (1973)). At the middles of those curves, from 0.4 to 78 eV, r²SCAN's closest approach is off by a mean 5.4% (the mark was 5%, the signed mean is +3.7% and the worst 13%), CCSD(T)'s by 5.4% and the ZBL formula's by 9.7%. In its changes between pairs, of a mean 0.61 Å, r²SCAN is off by 21% (the mark was a third), with the right sign in 219 of the 222 over 0.1 Å.", "free_atoms_in_r²SCAN": {"Na": {"spin": 1, "highest_filled_level_eV": -3.11}, "Mg": {"spin": 0, "highest_filled_level_eV": -4.82}}, "energies_eV": [{"distance_Å": 0.1, "r²SCAN": 9931.2, "LDA": 9921.9, "PBE0": 9930.8, "ωB97M-V": 9934.0, "Hartree–Fock": 9939.4, "MP2": 9933.0, "CCSD(T)": 9933.5, "ZBL": 9501.9, "Kr–C": 9938.6, "Molière": 9484.4}, {"distance_Å": 0.125, "r²SCAN": 6977.7, "LDA": 6967.5, "PBE0": 6977.0, "ωB97M-V": 6979.7, "Hartree–Fock": 6985.6, "MP2": 6979.0, "CCSD(T)": 6979.9, "ZBL": 6626.4, "Kr–C": 6961.0, "Molière": 6656.3}, {"distance_Å": 0.15, "r²SCAN": 5163.7, "LDA": 5153.3, "PBE0": 5162.8, "ωB97M-V": 5165.3, "Hartree–Fock": 5172.7, "MP2": 5165.2, "CCSD(T)": 5165.9, "ZBL": 4849.7, "Kr–C": 5122.0, "Molière": 4904.8}, {"distance_Å": 0.2, "r²SCAN": 3106.8, "LDA": 3097.9, "PBE0": 3106.3, "ωB97M-V": 3108.4, "Hartree–Fock": 3115.0, "MP2": 3109.4, "CCSD(T)": 3109.7, "ZBL": 2851.5, "Kr–C": 3056.3, "Molière": 2936.6}, {"distance_Å": 0.25, "r²SCAN": 1987.1, "LDA": 1979.8, "PBE0": 1986.7, "ωB97M-V": 1988.4, "Hartree–Fock": 1994.1, "MP2": 1989.5, "CCSD(T)": 1989.6, "ZBL": 1817.5, "Kr–C": 1984.9, "Molière": 1921.4}, {"distance_Å": 0.3, "r²SCAN": 1318.7, "LDA": 1312.7, "PBE0": 1318.1, "ωB97M-V": 1319.6, "Hartree–Fock": 1323.4, "MP2": 1320.1, "CCSD(T)": 1320.1, "ZBL": 1222.1, "Kr–C": 1362.1, "Molière": 1336.4}, {"distance_Å": 0.35, "r²SCAN": 906.5, "LDA": 901.3, "PBE0": 905.8, "ωB97M-V": 907.1, "Hartree–Fock": 909.7, "MP2": 907.3, "CCSD(T)": 907.2, "ZBL": 854.6, "Kr–C": 971.6, "Molière": 971.9}, {"distance_Å": 0.4, "r²SCAN": 645.2, "LDA": 640.7, "PBE0": 644.5, "ωB97M-V": 645.6, "Hartree–Fock": 647.5, "MP2": 645.8, "CCSD(T)": 645.6, "ZBL": 616.0, "Kr–C": 713.3, "Molière": 731.0}, {"distance_Å": 0.45, "r²SCAN": 475.5, "LDA": 471.4, "PBE0": 474.7, "ωB97M-V": 475.8, "Hartree–Fock": 477.3, "MP2": 476.0, "CCSD(T)": 475.7, "ZBL": 455.1, "Kr–C": 535.5, "Molière": 564.0}, {"distance_Å": 0.5, "r²SCAN": 362.9, "LDA": 359.1, "PBE0": 362.1, "ωB97M-V": 363.1, "Hartree–Fock": 364.5, "MP2": 363.3, "CCSD(T)": 363.0, "ZBL": 343.2, "Kr–C": 409.4, "Molière": 443.8}, {"distance_Å": 0.6, "r²SCAN": 234.2, "LDA": 231.1, "PBE0": 233.6, "ωB97M-V": 234.4, "Hartree–Fock": 235.9, "MP2": 234.8, "CCSD(T)": 234.5, "ZBL": 204.9, "Kr–C": 249.9, "Molière": 287.0}, {"distance_Å": 0.7, "r²SCAN": 155.8, "LDA": 152.9, "PBE0": 155.6, "ωB97M-V": 156.1, "Hartree–Fock": 159.3, "MP2": 156.7, "CCSD(T)": 156.5, "ZBL": 128.7, "Kr–C": 159.7, "Molière": 193.2}, {"distance_Å": 0.8, "r²SCAN": 94.42, "LDA": 92.62, "PBE0": 94.23, "ωB97M-V": 94.71, "Hartree–Fock": 95.8, "MP2": 94.57, "CCSD(T)": 94.5, "ZBL": 83.94, "Kr–C": 105.7, "Molière": 133.6}, {"distance_Å": 0.9, "r²SCAN": 57.58, "LDA": 56.31, "PBE0": 57.53, "ωB97M-V": 57.94, "Hartree–Fock": 58.54, "MP2": 57.7, "CCSD(T)": 57.62, "ZBL": 56.39, "Kr–C": 72.03, "Molière": 94.08}, {"distance_Å": 1.0, "r²SCAN": 36.17, "LDA": 35.24, "PBE0": 36.22, "ωB97M-V": 36.58, "Hartree–Fock": 36.98, "MP2": 36.34, "CCSD(T)": 36.24, "ZBL": 38.78, "Kr–C": 50.23, "Molière": 67.21}, {"distance_Å": 1.1, "r²SCAN": 23.62, "LDA": 22.92, "PBE0": 23.73, "ωB97M-V": 24.04, "Hartree–Fock": 24.37, "MP2": 23.85, "CCSD(T)": 23.73, "ZBL": 27.18, "Kr–C": 35.7, "Molière": 48.53}, {"distance_Å": 1.2, "r²SCAN": 16.12, "LDA": 15.59, "PBE0": 16.26, "ωB97M-V": 16.55, "Hartree–Fock": 16.84, "MP2": 16.4, "CCSD(T)": 16.27, "ZBL": 19.37, "Kr–C": 25.77, "Molière": 35.36}, {"distance_Å": 1.3, "r²SCAN": 11.51, "LDA": 11.1, "PBE0": 11.67, "ωB97M-V": 11.94, "Hartree–Fock": 12.22, "MP2": 11.83, "CCSD(T)": 11.69, "ZBL": 13.99, "Kr–C": 18.85, "Molière": 25.94}, {"distance_Å": 1.4, "r²SCAN": 8.57, "LDA": 8.248, "PBE0": 8.724, "ωB97M-V": 8.983, "Hartree–Fock": 9.272, "MP2": 8.916, "CCSD(T)": 8.777, "ZBL": 10.24, "Kr–C": 13.93, "Molière": 19.15}, {"distance_Å": 1.5, "r²SCAN": 6.602, "LDA": 6.341, "PBE0": 6.746, "ωB97M-V": 6.976, "Hartree–Fock": 7.294, "MP2": 6.963, "CCSD(T)": 6.824, "ZBL": 7.58, "Kr–C": 10.38, "Molière": 14.21}, {"distance_Å": 1.6, "r²SCAN": 5.215, "LDA": 4.947, "PBE0": 5.343, "ωB97M-V": 5.518, "Hartree–Fock": 5.892, "MP2": 5.547, "CCSD(T)": 5.445, "ZBL": 5.67, "Kr–C": 7.795, "Molière": 10.59}, {"distance_Å": 1.8, "r²SCAN": 3.365, "LDA": 3.033, "PBE0": 3.418, "ωB97M-V": 3.524, "Hartree–Fock": 4.021, "MP2": 3.593, "CCSD(T)": 3.501, "ZBL": 3.267, "Kr–C": 4.472, "Molière": 5.949}, {"distance_Å": 2.0, "r²SCAN": 2.073, "LDA": 1.774, "PBE0": 2.097, "ωB97M-V": 2.204, "Hartree–Fock": 2.668, "MP2": 2.293, "CCSD(T)": 2.203, "ZBL": 1.949, "Kr–C": 2.612, "Molière": 3.384}, {"distance_Å": 2.2, "r²SCAN": 1.173, "LDA": 0.926, "PBE0": 1.192, "ωB97M-V": 1.309, "Hartree–Fock": 1.712, "MP2": 1.4, "CCSD(T)": 1.31, "ZBL": 1.198, "Kr–C": 1.545, "Molière": 1.944}, {"distance_Å": 2.4, "r²SCAN": 0.561, "LDA": 0.377, "PBE0": 0.589, "ωB97M-V": 0.725, "Hartree–Fock": 1.054, "MP2": 0.808, "CCSD(T)": 0.714, "ZBL": 0.756, "Kr–C": 0.924, "Molière": 1.126}, {"distance_Å": 2.6, "r²SCAN": 0.17, "LDA": 0.041, "PBE0": 0.21, "ωB97M-V": 0.363, "Hartree–Fock": 0.622, "MP2": 0.437, "CCSD(T)": 0.34, "ZBL": 0.488, "Kr–C": 0.557, "Molière": 0.657}, {"distance_Å": 2.8, "r²SCAN": -0.061, "LDA": -0.148, "PBE0": -0.013, "ωB97M-V": 0.152, "Hartree–Fock": 0.351, "MP2": 0.219, "CCSD(T)": 0.119, "ZBL": 0.32, "Kr–C": 0.338, "Molière": 0.386}, {"distance_Å": 3.0, "r²SCAN": -0.184, "LDA": -0.242, "PBE0": -0.131, "ωB97M-V": 0.036, "Hartree–Fock": 0.191, "MP2": 0.099, "CCSD(T)": 0.0, "ZBL": 0.214, "Kr–C": 0.206, "Molière": 0.228}], "closest_approach": {"about": "The turning point of a head-on collision with that energy in the centre-of-mass frame, by interpolating each method's energies.", "values": [{"energy_eV": 1, "distance_Å": {"r²SCAN": 2.249, "LDA": 2.179, "PBE0": 2.255, "ωB97M-V": 2.295, "Hartree–Fock": 2.421, "MP2": 2.325, "CCSD(T)": 2.293, "ZBL": 2.277, "Kr–C": 2.369, "Molière": 2.444}, "formulas'_errors_in_%_of_r²SCAN's_distance": {"ZBL": 1.3, "Kr–C": 5.3, "Molière": 8.7}, "of_the_methods_but_Hartree–Fock": {"spread_in_%_of_r²SCAN's_distance": 6.5, "against_ZBL": "they disagree on the sign"}}, {"energy_eV": 3, "distance_Å": {"r²SCAN": 1.85, "LDA": 1.804, "PBE0": 1.856, "ωB97M-V": 1.87, "Hartree–Fock": 1.944, "MP2": 1.882, "CCSD(T)": 1.868, "ZBL": 1.832, "Kr–C": 1.948, "Molière": 2.043}, "formulas'_errors_in_%_of_r²SCAN's_distance": {"ZBL": -0.9, "Kr–C": 5.3, "Molière": 10.5}, "of_the_methods_but_Hartree–Fock": {"spread_in_%_of_r²SCAN's_distance": 4.2, "against_ZBL": "they disagree on the sign"}}, {"energy_eV": 10, "distance_Å": {"r²SCAN": 1.346, "LDA": 1.334, "PBE0": 1.351, "ωB97M-V": 1.361, "Hartree–Fock": 1.371, "MP2": 1.358, "CCSD(T)": 1.353, "ZBL": 1.408, "Kr–C": 1.513, "Molière": 1.62}, "formulas'_errors_in_%_of_r²SCAN's_distance": {"ZBL": 4.6, "Kr–C": 12.4, "Molière": 20.3}, "of_the_methods_but_Hartree–Fock": {"spread_in_%_of_r²SCAN's_distance": 2.0, "against_ZBL": "all stop the atoms closer together"}}, {"energy_eV": 30, "distance_Å": {"r²SCAN": 1.043, "LDA": 1.036, "PBE0": 1.043, "ωB97M-V": 1.046, "Hartree–Fock": 1.049, "MP2": 1.044, "CCSD(T)": 1.043, "ZBL": 1.072, "Kr–C": 1.153, "Molière": 1.253}, "formulas'_errors_in_%_of_r²SCAN's_distance": {"ZBL": 2.8, "Kr–C": 10.6, "Molière": 20.1}, "of_the_methods_but_Hartree–Fock": {"spread_in_%_of_r²SCAN's_distance": 0.9, "against_ZBL": "all stop the atoms closer together"}}, {"energy_eV": 100, "distance_Å": {"r²SCAN": 0.789, "LDA": 0.785, "PBE0": 0.788, "ωB97M-V": 0.789, "Hartree–Fock": 0.791, "MP2": 0.789, "CCSD(T)": 0.789, "ZBL": 0.758, "Kr–C": 0.814, "Molière": 0.882}, "formulas'_errors_in_%_of_r²SCAN's_distance": {"ZBL": -3.9, "Kr–C": 3.2, "Molière": 11.9}, "of_the_methods_but_Hartree–Fock": {"spread_in_%_of_r²SCAN's_distance": 0.5, "against_ZBL": "all stop the atoms farther apart"}}, {"energy_eV": 300, "distance_Å": {"r²SCAN": 0.541, "LDA": 0.539, "PBE0": 0.541, "ωB97M-V": 0.541, "Hartree–Fock": 0.542, "MP2": 0.542, "CCSD(T)": 0.541, "ZBL": 0.525, "Kr–C": 0.562, "Molière": 0.589}, "formulas'_errors_in_%_of_r²SCAN's_distance": {"ZBL": -3.0, "Kr–C": 3.8, "Molière": 8.9}, "of_the_methods_but_Hartree–Fock": {"spread_in_%_of_r²SCAN's_distance": 0.6, "against_ZBL": "all stop the atoms farther apart"}}, {"energy_eV": 1000, "distance_Å": {"r²SCAN": 0.3364, "LDA": 0.3357, "PBE0": 0.3363, "ωB97M-V": 0.3365, "Hartree–Fock": 0.3369, "MP2": 0.3366, "CCSD(T)": 0.3365, "ZBL": 0.3274, "Kr–C": 0.3455, "Molière": 0.3453}, "formulas'_errors_in_%_of_r²SCAN's_distance": {"ZBL": -2.7, "Kr–C": 2.7, "Molière": 2.6}, "of_the_methods_but_Hartree–Fock": {"spread_in_%_of_r²SCAN's_distance": 0.3, "against_ZBL": "all stop the atoms farther apart"}}, {"energy_eV": 3000, "distance_Å": {"r²SCAN": 0.2037, "LDA": 0.2034, "PBE0": 0.2037, "ωB97M-V": 0.2038, "Hartree–Fock": 0.204, "MP2": 0.2038, "CCSD(T)": 0.2038, "ZBL": 0.1948, "Kr–C": 0.202, "Molière": 0.1977}, "formulas'_errors_in_%_of_r²SCAN's_distance": {"ZBL": -4.4, "Kr–C": -0.9, "Molière": -3.0}, "of_the_methods_but_Hartree–Fock": {"spread_in_%_of_r²SCAN's_distance": 0.2, "against_ZBL": "all stop the atoms farther apart"}}]}, "momentum_transfer_cross_section": {"about": "The classical scattering integral of 1 − cos θ over the impact area, at that energy in the centre-of-mass frame, by our own quadrature. A calculated curve counts only where it's positive, so the pair's attraction is left out. The nuclear stopping is the energy that the moving atom loses to one at rest, integrated over the impact area, and so is that area times half its loss in a head-on collision. It's for the elements' mean masses, and leaves out electronic stopping.", "values": [{"energy_eV": 100, "area_Å²": {"r²SCAN": 2.31, "LDA": 2.29, "PBE0": 2.31, "ωB97M-V": 2.31, "Hartree–Fock": 2.32, "MP2": 2.31, "CCSD(T)": 2.31, "ZBL": 2.27, "Kr–C": 2.62, "Molière": 3.11}, "formulas'_errors_in_%_of_r²SCAN's_area": {"ZBL": -1.7, "Kr–C": 13.7, "Molière": 34.8}, "nuclear_stopping": {"Na on Mg": {"energy_in_the_laboratory_eV": 195, "eV_Å²": {"r²SCAN": 224.0, "ZBL": 221.0}}, "Mg on Na": {"energy_in_the_laboratory_eV": 206, "eV_Å²": {"r²SCAN": 237.0, "ZBL": 233.0}}}}, {"energy_eV": 300, "area_Å²": {"r²SCAN": 1.26, "LDA": 1.25, "PBE0": 1.26, "ωB97M-V": 1.26, "Hartree–Fock": 1.27, "MP2": 1.26, "CCSD(T)": 1.26, "ZBL": 1.14, "Kr–C": 1.31, "Molière": 1.5}, "formulas'_errors_in_%_of_r²SCAN's_area": {"ZBL": -9.5, "Kr–C": 4.1, "Molière": 19.0}, "nuclear_stopping": {"Na on Mg": {"energy_in_the_laboratory_eV": 584, "eV_Å²": {"r²SCAN": 367.0, "ZBL": 332.0}}, "Mg on Na": {"energy_in_the_laboratory_eV": 617, "eV_Å²": {"r²SCAN": 388.0, "ZBL": 351.0}}}}, {"energy_eV": 1000, "area_Å²": {"r²SCAN": 0.498, "LDA": 0.495, "PBE0": 0.498, "ωB97M-V": 0.498, "Hartree–Fock": 0.5, "MP2": 0.499, "CCSD(T)": 0.499, "ZBL": 0.474, "Kr–C": 0.536, "Molière": 0.56}, "formulas'_errors_in_%_of_r²SCAN's_area": {"ZBL": -4.9, "Kr–C": 7.5, "Molière": 12.4}, "nuclear_stopping": {"Na on Mg": {"energy_in_the_laboratory_eV": 1946, "eV_Å²": {"r²SCAN": 485.0, "ZBL": 461.0}}, "Mg on Na": {"energy_in_the_laboratory_eV": 2057, "eV_Å²": {"r²SCAN": 512.0, "ZBL": 487.0}}}}, {"energy_eV": 3000, "area_Å²": {"r²SCAN": 0.199, "LDA": 0.198, "PBE0": 0.199, "ωB97M-V": 0.199, "Hartree–Fock": 0.199, "MP2": 0.199, "CCSD(T)": 0.199, "ZBL": 0.184, "Kr–C": 0.202, "Molière": 0.198}, "formulas'_errors_in_%_of_r²SCAN's_area": {"ZBL": -7.3, "Kr–C": 1.6, "Molière": -0.4}, "nuclear_stopping": {"Na on Mg": {"energy_in_the_laboratory_eV": 5838, "eV_Å²": {"r²SCAN": 580.0, "ZBL": 537.0}}, "Mg on Na": {"energy_in_the_laboratory_eV": 6172, "eV_Å²": {"r²SCAN": 613.0, "ZBL": 568.0}}}}]}, "electronic_states": {"about": "In r²SCAN. The screening is the energy as a share of the bare nuclei's repulsion. The spin is the excess of electrons with one spin over those with the other, or 2S. Where S² is well over S(S + 1), the determinant mixes several spin states, and its spin needn't be the true ground state's. Other methods' spins are given where their lowest configuration's differs. A dipole is positive if the second atom's end is. The next configuration's energy is over the lowest's, and is given only where one that was run lies within 1 eV. It has to differ in its numbers of σ, π, δ or φ electrons, or of doubly filled orbitals.", "values": [{"distance_Å": 0.1, "screening": 0.522, "electrons": "13 σ, 10 π", "spin": 3, "S²": 3.75, "highest_filled_level_eV": -2.52, "dipole_D": 0.79, "spin_in_other_methods": {"LDA": 1}, "next_configuration_eV": 0.6, "starts_tried": 10}, {"distance_Å": 0.125, "screening": 0.459, "electrons": "12 σ, 11 π", "spin": 1, "S²": 0.76, "highest_filled_level_eV": -1.14, "dipole_D": -0.28, "spin_in_other_methods": {"Hartree–Fock": 3}, "next_configuration_eV": 0.71, "starts_tried": 12}, {"distance_Å": 0.15, "screening": 0.407, "electrons": "12 σ, 11 π", "spin": 1, "S²": 0.75, "highest_filled_level_eV": -2.94, "dipole_D": -0.38, "starts_tried": 9}, {"distance_Å": 0.2, "screening": 0.327, "electrons": "12 σ, 11 π", "spin": 1, "S²": 0.75, "highest_filled_level_eV": -8.98, "dipole_D": -0.34, "starts_tried": 6}, {"distance_Å": 0.25, "screening": 0.261, "electrons": "12 σ, 11 π", "spin": 1, "S²": 0.77, "highest_filled_level_eV": -8.41, "dipole_D": -0.66, "next_configuration_eV": 0.74, "starts_tried": 6}, {"distance_Å": 0.3, "screening": 0.208, "electrons": "12 σ, 11 π", "spin": 1, "S²": 0.77, "highest_filled_level_eV": -7.41, "dipole_D": -0.89, "starts_tried": 6}, {"distance_Å": 0.35, "screening": 0.167, "electrons": "12 σ, 11 π", "spin": 1, "S²": 0.78, "highest_filled_level_eV": -6.7, "dipole_D": -1.03, "starts_tried": 6}, {"distance_Å": 0.4, "screening": 0.136, "electrons": "12 σ, 11 π", "spin": 1, "S²": 0.78, "highest_filled_level_eV": -6.13, "dipole_D": -1.12, "starts_tried": 9}, {"distance_Å": 0.45, "screening": 0.113, "electrons": "12 σ, 11 π", "spin": 1, "S²": 0.78, "highest_filled_level_eV": -5.64, "dipole_D": -1.17, "starts_tried": 9}, {"distance_Å": 0.5, "screening": 0.0955, "electrons": "12 σ, 11 π", "spin": 1, "S²": 0.77, "highest_filled_level_eV": -5.25, "dipole_D": -1.19, "starts_tried": 11}, {"distance_Å": 0.6, "screening": 0.0739, "electrons": "13 σ, 10 π", "spin": 3, "S²": 3.75, "highest_filled_level_eV": -4.94, "dipole_D": 0.12, "spin_in_other_methods": {"PBE0": 1, "ωB97M-V": 1}, "next_configuration_eV": 0.14, "starts_tried": 12}, {"distance_Å": 0.7, "screening": 0.0574, "electrons": "14 σ, 9 π", "spin": 1, "S²": 0.77, "highest_filled_level_eV": -3.82, "dipole_D": 0.08, "starts_tried": 11}, {"distance_Å": 0.8, "screening": 0.0397, "electrons": "14 σ, 9 π", "spin": 1, "S²": 0.77, "highest_filled_level_eV": -3.15, "dipole_D": -1.32, "next_configuration_eV": 0.75, "starts_tried": 11}, {"distance_Å": 0.9, "screening": 0.0273, "electrons": "14 σ, 9 π", "spin": 1, "S²": 0.77, "highest_filled_level_eV": -3.02, "dipole_D": -1.58, "next_configuration_eV": 0.46, "starts_tried": 10}, {"distance_Å": 1.0, "screening": 0.019, "electrons": "14 σ, 9 π", "spin": 1, "S²": 0.77, "highest_filled_level_eV": -2.97, "dipole_D": -1.76, "next_configuration_eV": 0.33, "starts_tried": 11}, {"distance_Å": 1.1, "screening": 0.0137, "electrons": "14 σ, 9 π", "spin": 1, "S²": 0.77, "highest_filled_level_eV": -2.94, "dipole_D": -1.92, "next_configuration_eV": 0.26, "starts_tried": 11}, {"distance_Å": 1.2, "screening": 0.0102, "electrons": "14 σ, 9 π", "spin": 1, "S²": 0.77, "highest_filled_level_eV": -2.92, "dipole_D": -2.08, "next_configuration_eV": 0.23, "starts_tried": 12}, {"distance_Å": 1.3, "screening": 0.00787, "electrons": "14 σ, 9 π", "spin": 1, "S²": 0.77, "highest_filled_level_eV": -2.89, "dipole_D": -2.22, "next_configuration_eV": 0.2, "starts_tried": 12}, {"distance_Å": 1.4, "screening": 0.00631, "electrons": "14 σ, 9 π", "spin": 1, "S²": 0.78, "highest_filled_level_eV": -2.86, "dipole_D": -2.36, "next_configuration_eV": 0.18, "starts_tried": 12}, {"distance_Å": 1.5, "screening": 0.00521, "electrons": "14 σ, 9 π", "spin": 1, "S²": 0.78, "highest_filled_level_eV": -2.81, "dipole_D": -2.47, "next_configuration_eV": 0.14, "starts_tried": 12}, {"distance_Å": 1.6, "screening": 0.00439, "electrons": "14 σ, 9 π", "spin": 1, "S²": 0.78, "highest_filled_level_eV": -2.75, "dipole_D": -2.58, "next_configuration_eV": 0.1, "starts_tried": 12}, {"distance_Å": 1.8, "screening": 0.00319, "electrons": "15 σ, 8 π", "spin": 1, "S²": 0.77, "highest_filled_level_eV": -2.92, "dipole_D": -0.32, "next_configuration_eV": 0.03, "starts_tried": 12}, {"distance_Å": 2.0, "screening": 0.00218, "electrons": "15 σ, 8 π", "spin": 1, "S²": 0.77, "highest_filled_level_eV": -2.9, "dipole_D": -0.61, "next_configuration_eV": 0.18, "starts_tried": 12}, {"distance_Å": 2.2, "screening": 0.00136, "electrons": "15 σ, 8 π", "spin": 1, "S²": 0.77, "highest_filled_level_eV": -2.89, "dipole_D": -0.92, "next_configuration_eV": 0.36, "starts_tried": 11}, {"distance_Å": 2.4, "screening": 0.000708, "electrons": "15 σ, 8 π", "spin": 1, "S²": 0.77, "highest_filled_level_eV": -2.9, "dipole_D": -1.19, "next_configuration_eV": 0.52, "starts_tried": 8}, {"distance_Å": 2.6, "screening": 0.000232, "electrons": "15 σ, 8 π", "spin": 1, "S²": 0.77, "highest_filled_level_eV": -2.93, "dipole_D": -1.38, "next_configuration_eV": 0.68, "starts_tried": 9}, {"distance_Å": 2.8, "screening": -8.97e-05, "electrons": "15 σ, 8 π", "spin": 1, "S²": 0.77, "highest_filled_level_eV": -2.96, "dipole_D": -1.49, "next_configuration_eV": 0.82, "starts_tried": 9}, {"distance_Å": 3.0, "screening": -0.000291, "electrons": "15 σ, 8 π", "spin": 1, "S²": 0.77, "highest_filled_level_eV": -3.0, "dipole_D": -1.53, "next_configuration_eV": 0.95, "starts_tried": 9}]}, "convergence_with_the_basis": [{"distance_Å": 0.2, "r²SCAN_eV": {"double_zeta": 3132.0, "triple_zeta": 3106.8, "quadruple_zeta": 3106.1}, "triple_over_quadruple_in_%": 0.0}, {"distance_Å": 0.5, "r²SCAN_eV": {"double_zeta": 365.8, "triple_zeta": 362.9, "quadruple_zeta": 362.6}, "triple_over_quadruple_in_%": 0.1}, {"distance_Å": 1.0, "r²SCAN_eV": {"double_zeta": 36.33, "triple_zeta": 36.17, "quadruple_zeta": 36.16}, "triple_over_quadruple_in_%": 0.0}, {"distance_Å": 1.8, "r²SCAN_eV": {"double_zeta": 3.374, "triple_zeta": 3.365, "quadruple_zeta": 3.364}, "triple_over_quadruple_in_%": 0.0}], "against_VASP": {"about": "How close VASP's PAW files can come. These are other runs than those above: r²SCAN without spin and with Fermi smearing of 0.3 eV, for the pair and its atoms, so that both codes treat spin and occupations alike. The values are free energies. VASP had its PBE-made files, a cubic box of 11 Å and the stated cutoff. Its error is against PySCF with all electrons, and includes those of its frozen cores, its overlapping spheres, its cutoff and its box, and that of PySCF's basis. The box's reached 3.5% in tests with Cs, at 3 eV. VASP's error is given as a percentage only where the all-electron repulsion is over 3 eV. A null is a run that didn't converge or finish, as VASP's may not where its spheres overlap far.", "values": [{"distance_Å": 0.6, "all_electrons_eV": 234.2, "VASP_eV": {"Na and Mg at 400 eV": 15.35, "Na_pv and Mg_pv at 500 eV": 234.8, "Na_sv_GW and Mg_sv_GW at 900 eV": 364.3}, "error_in_%": {"Na and Mg at 400 eV": -93.4, "Na_pv and Mg_pv at 500 eV": 0.3, "Na_sv_GW and Mg_sv_GW at 900 eV": 55.5}}, {"distance_Å": 0.7, "all_electrons_eV": 155.6, "VASP_eV": {"Na and Mg at 400 eV": 12.88, "Na_pv and Mg_pv at 500 eV": 133.8, "Na_sv_GW and Mg_sv_GW at 900 eV": 203.3}, "error_in_%": {"Na and Mg at 400 eV": -91.7, "Na_pv and Mg_pv at 500 eV": -14.0, "Na_sv_GW and Mg_sv_GW at 900 eV": 30.6}}, {"distance_Å": 0.8, "all_electrons_eV": 94.21, "VASP_eV": {"Na and Mg at 400 eV": 11.42, "Na_pv and Mg_pv at 500 eV": 75.01, "Na_sv_GW and Mg_sv_GW at 900 eV": 114.1}, "error_in_%": {"Na and Mg at 400 eV": -87.9, "Na_pv and Mg_pv at 500 eV": -20.4, "Na_sv_GW and Mg_sv_GW at 900 eV": 21.1}}, {"distance_Å": 0.9, "all_electrons_eV": 57.35, "VASP_eV": {"Na and Mg at 400 eV": 10.38, "Na_pv and Mg_pv at 500 eV": 43.15, "Na_sv_GW and Mg_sv_GW at 900 eV": 65.81}, "error_in_%": {"Na and Mg at 400 eV": -81.9, "Na_pv and Mg_pv at 500 eV": -24.8, "Na_sv_GW and Mg_sv_GW at 900 eV": 14.8}}, {"distance_Å": 1.0, "all_electrons_eV": 35.92, "VASP_eV": {"Na and Mg at 400 eV": 9.487, "Na_pv and Mg_pv at 500 eV": 26.91, "Na_sv_GW and Mg_sv_GW at 900 eV": 39.66}, "error_in_%": {"Na and Mg at 400 eV": -73.6, "Na_pv and Mg_pv at 500 eV": -25.1, "Na_sv_GW and Mg_sv_GW at 900 eV": 10.4}}, {"distance_Å": 1.1, "all_electrons_eV": 23.35, "VASP_eV": {"Na and Mg at 400 eV": 8.61, "Na_pv and Mg_pv at 500 eV": 18.75, "Na_sv_GW and Mg_sv_GW at 900 eV": 25.12}, "error_in_%": {"Na and Mg at 400 eV": -63.1, "Na_pv and Mg_pv at 500 eV": -19.7, "Na_sv_GW and Mg_sv_GW at 900 eV": 7.6}}, {"distance_Å": 1.2, "all_electrons_eV": 15.84, "VASP_eV": {"Na and Mg at 400 eV": 7.717, "Na_pv and Mg_pv at 500 eV": 14.14, "Na_sv_GW and Mg_sv_GW at 900 eV": 16.71}, "error_in_%": {"Na and Mg at 400 eV": -51.3, "Na_pv and Mg_pv at 500 eV": -10.7, "Na_sv_GW and Mg_sv_GW at 900 eV": 5.5}}, {"distance_Å": 1.3, "all_electrons_eV": 11.22, "VASP_eV": {"Na and Mg at 400 eV": 6.816, "Na_pv and Mg_pv at 500 eV": 10.95, "Na_sv_GW and Mg_sv_GW at 900 eV": 11.66}, "error_in_%": {"Na and Mg at 400 eV": -39.2, "Na_pv and Mg_pv at 500 eV": -2.4, "Na_sv_GW and Mg_sv_GW at 900 eV": 4.0}}, {"distance_Å": 1.4, "all_electrons_eV": 8.268, "VASP_eV": {"Na and Mg at 400 eV": 5.931, "Na_pv and Mg_pv at 500 eV": 8.439, "Na_sv_GW and Mg_sv_GW at 900 eV": 8.51}, "error_in_%": {"Na and Mg at 400 eV": -28.3, "Na_pv and Mg_pv at 500 eV": 2.1, "Na_sv_GW and Mg_sv_GW at 900 eV": 2.9}}, {"distance_Å": 1.5, "all_electrons_eV": 6.289, "VASP_eV": {"Na and Mg at 400 eV": 5.084, "Na_pv and Mg_pv at 500 eV": 6.481, "Na_sv_GW and Mg_sv_GW at 900 eV": 6.43}, "error_in_%": {"Na and Mg at 400 eV": -19.2, "Na_pv and Mg_pv at 500 eV": 3.1, "Na_sv_GW and Mg_sv_GW at 900 eV": 2.2}}, {"distance_Å": 1.6, "all_electrons_eV": 4.887, "VASP_eV": {"Na and Mg at 400 eV": 4.292, "Na_pv and Mg_pv at 500 eV": 5.0, "Na_sv_GW and Mg_sv_GW at 900 eV": 4.961}, "error_in_%": {"Na and Mg at 400 eV": -12.2, "Na_pv and Mg_pv at 500 eV": 2.3, "Na_sv_GW and Mg_sv_GW at 900 eV": 1.5}}, {"distance_Å": 1.8, "all_electrons_eV": 3.02, "VASP_eV": {"Na and Mg at 400 eV": 2.906, "Na_pv and Mg_pv at 500 eV": 3.057, "Na_sv_GW and Mg_sv_GW at 900 eV": 3.037}, "error_in_%": {"Na and Mg at 400 eV": -3.8, "Na_pv and Mg_pv at 500 eV": 1.2, "Na_sv_GW and Mg_sv_GW at 900 eV": 0.6}}]}, "run_times": ["a free atom's levels in PySCF, in r²SCAN and then Hartree–Fock, to choose its frozen core, 2 runs (1 atoms): 2 to 3 s each on 16 vCPUs (AMD EPYC).", "all-electron runs of a free atom in PySCF: a search of its configurations in r²SCAN, and then LDA, PBE0, ωB97M-V, Hartree–Fock, MP2 and CCSD(T), 2 runs (1 atoms): 11 to 51 s each on 16 vCPUs (AMD EPYC).", "all-electron runs of the pair at each distance in PySCF: a search of its configurations in r²SCAN, and then LDA, PBE0, ωB97M-V, Hartree–Fock, MP2 and CCSD(T) (2 atoms): 1,511 s on 16 vCPUs (AMD EPYC).", "a search of the pair's configurations, in all-electron Hartree–Fock in PySCF (2 atoms): 71 s on 16 vCPUs (Intel Xeon).", "all-electron r²SCAN single points without spin in PySCF, of the pair and its atoms (2 atoms): 34 s on 16 vCPUs (AMD EPYC)."]}